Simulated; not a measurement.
{"material": "amorphous Hf₅₅Si₃₄Al₁₁ oxynitride with 50% N", "nominal_atomic_percent": {"Al": 4.3, "Hf": 21.52, "N": 30.44, "O": 30.44, "Si": 13.3}, "how_its_cells_were_made": "The learned potential PET-MAD-S 1.6 cooled 6 melts of about 100 atoms (starting temperature 4300 to 4500 K) at 94 to 99 K/ps, with its pressure corrected to DFT's, to 45% of their starting temperature, and then to 300 K in a few ps. VASP, in r²SCAN+rVV10 without spin, then relaxed each glass's atoms and volume at 0 K. Springs kept the hot anions from pairing. So fast a quench leaves more disorder than a real glass has, and the composition may really crystallise or unmix.", "cell": "Number 3 of 6. One cell's values scatter about the glass's.", "atoms_in_the_cell": {"Al": 4, "Hf": 21, "N": 30, "O": 29, "Si": 13}, "structure": {"method": "A learned potential's quench, last relaxed in r²SCAN+rVV10 by our DFT code.", "cubic_cell_side_angstrom": 10.578, "positions_angstrom": {"Al": [[6.57, 0.96, 8.04], [9.23, 9.94, 5.35], [9.49, 0.73, 10.19], [1.52, 0.97, 7.86]], "Hf": [[10.07, 4.85, 10.23], [6.31, 8.45, 6.34], [4.81, 7.8, 0.59], [7.66, 4.06, 1.8], [7.36, 8.78, 9.49], [7.1, 3.43, 9.38], [4.49, 3.08, 3.95], [1.58, 2.11, 4.92], [0.15, 8.14, 9.46], [9.47, 2.09, 7.58], [8.72, 6.23, 7.59], [5.0, 9.91, 3.55], [0.92, 4.57, 7.25], [1.69, 2.4, 10.39], [1.11, 8.29, 6.41], [2.74, 5.57, 9.72], [4.31, 3.11, 7.61], [0.05, 10.06, 2.71], [4.25, 0.61, 9.83], [9.83, 6.88, 3.84], [6.48, 5.82, 4.55]], "N": [[8.96, 8.07, 2.34], [5.87, 4.49, 8.13], [4.65, 9.48, 5.49], [9.15, 4.33, 8.28], [3.12, 8.78, 10.26], [0.23, 1.52, 9.2], [2.66, 0.73, 0.69], [0.76, 2.62, 6.74], [1.33, 9.55, 8.17], [1.06, 6.58, 10.55], [4.1, 9.98, 8.09], [6.86, 10.11, 2.61], [8.32, 5.09, 3.74], [10.47, 8.64, 4.79], [9.01, 6.97, 9.83], [2.83, 3.99, 2.93], [6.02, 3.81, 5.15], [3.34, 6.42, 1.38], [1.2, 4.26, 9.23], [0.84, 6.1, 2.79], [6.94, 7.71, 0.89], [2.94, 1.96, 8.73], [1.34, 8.72, 1.71], [5.6, 1.99, 9.23], [0.3, 3.53, 3.93], [3.0, 4.96, 7.53], [6.91, 7.27, 8.19], [5.02, 6.58, 6.47], [6.11, 7.64, 3.56], [10.57, 7.13, 7.63]], "O": [[6.89, 1.24, 4.73], [8.74, 2.98, 5.42], [6.92, 9.86, 7.78], [5.29, 4.59, 2.6], [9.0, 5.6, 1.37], [9.72, 0.35, 6.67], [8.14, 1.35, 9.18], [6.46, 4.48, 0.33], [7.56, 2.22, 2.49], [4.69, 6.57, 9.45], [2.45, 0.52, 6.25], [3.52, 4.07, 0.3], [5.04, 1.36, 6.7], [3.28, 3.01, 5.53], [1.32, 0.59, 3.68], [7.71, 6.66, 5.84], [9.12, 0.38, 3.86], [9.97, 0.6, 1.27], [5.69, 9.59, 10.28], [0.75, 3.81, 1.2], [3.94, 9.18, 2.01], [9.24, 9.57, 9.8], [7.71, 9.2, 5.29], [2.24, 6.8, 5.59], [2.83, 7.49, 7.88], [7.35, 2.24, 7.12], [8.77, 3.36, 0.26], [4.4, 1.2, 3.45], [10.04, 5.34, 5.71]], "Si": [[8.53, 7.08, 0.9], [4.03, 0.06, 6.53], [7.22, 8.44, 2.53], [2.89, 8.98, 8.61], [3.82, 4.79, 1.78], [3.37, 6.39, 6.68], [2.62, 9.66, 1.07], [9.48, 4.18, 4.63], [5.63, 6.14, 8.1], [7.64, 0.84, 3.31], [1.16, 4.36, 2.72], [7.12, 2.63, 5.54], [1.65, 7.0, 1.56]]}}, "density": {"method": "The volume that VASP's r²SCAN+rVV10 gave after the learned potential's quench.", "known_error": "It was 4% from the measured density (root mean square) in 45 oxide glasses and dense films.", "g_per_cm3": 7.16}, "thermal_conductivity": {"method": "Calculated by the harmonic theory of Allen and Feldman, in r²SCAN+rVV10 without spin, by our plane-wave PAW DFT code. That relaxed the cell's atoms again at its volume, to 0.003 eV/Å, and found its force constants by perturbation theory, at 500 eV and Γ. They were interpolated to 4×4×4 wavevectors, with the long-ranged forces of the Born charges. A mode's diffusivity sums its couplings to the others by the heat flux, and we gave that sum's delta function a Gaussian's standard deviation of 1.4 meV, which is four spacings of the lower half of the modes. The modes have Bose–Einstein statistics, and the structure is frozen at every temperature. Anharmonicity, the long free paths of sound waves, any electrons' heat and a film's interfaces are left out.", "known_error": "It usually reads low, and it failed its check on films. For about 55 bulk oxide glasses at room temperature, it gave a median 0.8 of the measured value, and 0.65 to 1.1 for eight in ten. About a quarter of those were measured as diffusivities, which we multiplied by our own heat capacities. For 19 oxide and nitride films the median was 0.8 too, but that range was 0.5 to 1.6, and it predicted the changes between one laboratory's films no better than assuming none. In–Zn and In–Ga–Zn oxides read 0.45 to 0.75, and no oxide of Hf or Zr could be checked. Other temperatures are nearly unchecked, and the cold values can be much lower still, as Si₃N₄'s was at 100 K.", "at_300_k_w_per_m_k": 0.693, "along_x_y_and_z_at_300_k_w_per_m_k": [0.705, 0.709, 0.666], "by_temperature_w_per_m_k": {"100 K": 0.33, "150 K": 0.455, "200 K": 0.556, "250 K": 0.634, "300 K": 0.693, "400 K": 0.774, "500 K": 0.822, "600 K": 0.853}}, "dielectric_response": {"method": "Perturbation theory in r²SCAN+rVV10 by our DFT code, on a shifted 2×2×2 mesh, with the ions' part from the harmonic modes at Γ. One soft mode can dominate that part in a cell.", "known_error": "These weren't themselves checked against measurements. In 356 oxide cells both constants were a median 2% above those of a method in VASP, whose static constant erred by about 25% against measured oxides. That one was 1.6 to 1.8 times too high for five of nine films with much La or Zr, and only 0.4 to 0.6 of the four highest measured constants, those of Nb₂O₅, SrTa₂O₆, LaLuO₃ and a bismuth borate.", "electronic_dielectric_constant": 4.77, "static_dielectric_constant": 16.9, "mean_born_charges_e": {"Al": 3.0, "Hf": 4.63, "N": -2.83, "O": -2.35, "Si": 3.36}}, "run_times": ["r²SCAN+rVV10 relaxation, perturbation theory with a field and Allen–Feldman sums in our DFT code (97 atoms): 673 s on 16 vCPUs (Intel Xeon)."]}